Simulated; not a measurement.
{"formula": "Zr8S3", "space_group": "C2/m", "property": "relaxed structure and formation energy", "method": {"name": "r²SCAN", "program": "dft", "known_error": "On compounds other than oxides and halides in our tests, it missed measured formation enthalpies by 0.06 eV per atom and volumes by 1.6% on average. Its competing phases and elements may have used any of our builds. Put on one zero, their energies agreed within 0.13 meV per atom in nine of ten, but about one magnetic run in fifty ended in another state."}, "notes": ["A learned potential took the relaxation's first steps, and DFT finished it. No distortion of lower symmetry was looked for, except any that an order of spins or orbitals brings, so the crystal may be unstable against one.", "The hull is built from a list of measured and predicted phases of these elements, in the same method. Most of those were relaxed by a learned potential and then loosely by DFT, which in a few left the potential's cell as it was.", "In our tests the cohesive energies of 22 transition metals missed by 0.4 eV per atom on average, and a compound carries its elements' errors in proportion.", "The states at the Fermi level are averaged over about 0.1 eV.", "A label such as Zr1 counts that element's sites, in the structure's order.", "The formation energy is relative to ω-Zr (lower in r²SCAN than its usual form) and orthorhombic S₈.", "Our list of phases has no other structure of this formula, so none was compared."], "caution": "Some of these results are doubtful; see the notes after them.", "structure": {"cell": {"a": 27.344, "b": 3.537, "c": 21.232, "beta": 123.12}, "sites": [["Zr", "4i", 0.0101, 0, 0.4264], ["Zr", "4i", 0.0098, 0, 0.9082], ["Zr", "4i", 0.0567, 0, 0.2775], ["Zr", "4i", 0.1526, 0, 0.2085], ["Zr", "4i", 0.1631, 0, 0.8413], ["Zr", "4i", 0.1999, 0, 0.4695], ["Zr", "4i", 0.2347, 0, 0.043], ["Zr", "4i", 0.284, 0, 0.3926], ["Zr", "4i", 0.3015, 0, 0.8731], ["Zr", "4i", 0.3042, 0, 0.2541], ["Zr", "4i", 0.3297, 0, 0.6616], ["Zr", "4i", 0.3791, 0, 0.0719], ["Zr", "4i", 0.4061, 0, 0.5835], ["Zr", "4i", 0.417, 0, 0.425], ["Zr", "4i", 0.4309, 0, 0.9427], ["Zr", "4i", 0.4467, 0, 0.2759], ["S", "4i", 0.0552, 0, 0.822], ["S", "4i", 0.107, 0, 0.685], ["S", "4i", 0.1256, 0, 0.024], ["S", "4i", 0.1295, 0, 0.5265], ["S", "4i", 0.2584, 0, 0.7204], ["S", "4i", 0.4289, 0, 0.8084]], "relaxed_in": "r²SCAN", "before_relaxation": {"source": "a guess, made by putting other elements into another crystal's structure, and relaxing or resizing it with learned potentials", "space_group": "C2/m", "cell": {"a": 27.371, "b": 3.538, "c": 21.26, "beta": 123.08}, "sites": [["Zr", "4i", 0.0087, 0, 0.4277], ["Zr", "4i", 0.011, 0, 0.909], ["Zr", "4i", 0.0557, 0, 0.2746], ["Zr", "4i", 0.1515, 0, 0.2074], ["Zr", "4i", 0.1634, 0, 0.8394], ["Zr", "4i", 0.1994, 0, 0.4666], ["Zr", "4i", 0.2366, 0, 0.0447], ["Zr", "4i", 0.284, 0, 0.3939], ["Zr", "4i", 0.2997, 0, 0.8709], ["Zr", "4i", 0.3034, 0, 0.2564], ["Zr", "4i", 0.3312, 0, 0.6636], ["Zr", "4i", 0.3781, 0, 0.0717], ["Zr", "4i", 0.4091, 0, 0.5869], ["Zr", "4i", 0.4138, 0, 0.4239], ["Zr", "4i", 0.4315, 0, 0.9432], ["Zr", "4i", 0.4464, 0, 0.2768], ["S", "4i", 0.0564, 0, 0.822], ["S", "4i", 0.1076, 0, 0.6836], ["S", "4i", 0.1272, 0, 0.0246], ["S", "4i", 0.1295, 0, 0.5236], ["S", "4i", 0.2593, 0, 0.7189], ["S", "4i", 0.4297, 0, 0.8103]]}}, "values": {"formation_energy_eV_per_atom": -1.013, "energy_above_hull_meV_per_atom": 12, "cohesive_energy_eV_per_atom": 5.96, "band_gap_eV": 0.0, "states_at_fermi_level_per_eV_per_atom": 0.79, "unenhanced_sommerfeld_coefficient_mJ_per_K2_per_mol_of_atoms": 1.87, "density_g_per_cm3": 6.38, "volume_Å3_per_atom": 19.54, "magnetic_order": "ferromagnetic", "kind_of_order_is_decided_in_this_method": false, "net_moment_μB_per_formula_unit": 0.28, "dimensions_of_bonding": 3, "is_polar": false, "nearest_neighbours_Å": {"Zr–S": 2.6}, "neighbours": {"Zr1": "2 S at 2.75 and 2.76 Å and 11 Zr at 2.99 to 3.54 Å", "Zr2": "4 S (1 at 2.71, 2 at 2.72 and 1 at 2.75 Å) and 10 Zr at 3.17 to 3.72 Å", "Zr3": "3 S (1 at 2.60 and 2 at 2.72 Å) and 10 Zr at 3.10 to 3.63 Å", "Zr4 and Zr16": "4 S at 2.70 to 2.71 Å and 12 Zr at 3.08 to 3.72 Å [more S from 3.57 Å]", "Zr5, Zr11 and Zr13": "2 S at 2.65 to 2.83 Å and 12 Zr at 2.99 to 3.66 Å", "Zr6": "1 S at 2.78 Å and 12 Zr at 2.90 to 3.66 Å", "Zr7": "1 S at 2.78 Å and 13 Zr at 2.97 to 3.79 Å", "Zr8 and Zr10": "4 S at 2.68 to 2.71 Å and 11 Zr at 3.16 to 3.79 Å", "Zr9": "3 S (2 at 2.67 and 1 at 2.78 Å) and 11 Zr at 3.00 to 3.54 Å", "Zr12": "4 S at 2.65 Å and 12 Zr at 3.19 to 3.71 Å", "Zr14": "4 S (2 at 2.69 and 2 at 2.71 Å) and 10 Zr at 3.09 to 3.67 Å", "Zr15": "3 S (2 at 2.69 and 1 at 2.82 Å) and 11 Zr at 3.00 to 3.71 Å", "S1": "7 Zr at 2.60 to 2.75 Å", "S2 and S4": "8 Zr at 2.65 to 2.79 Å", "S3": "8 Zr at 2.65 to 2.78 Å", "S5 and S6": "8 Zr at 2.68 to 2.83 Å"}, "lowest_mixture_of_other_formulas": [{"formula": "Zr2S", "space_group": "Pnnm", "share_of_atoms": 0.6, "formation_energy_eV_per_atom": -1.25, "structure_is_from": "the Materials Project"}, {"formula": "Zr9S2", "space_group": "I4_1/amd", "share_of_atoms": 0.4, "formation_energy_eV_per_atom": -0.687, "structure_is_from": "the Materials Project"}], "energy_above_that_mixture_meV_per_atom": 12}, "notes_on_the_results": {"notes": ["Another state ties with parallel spins, which are shown by convention.", "Through its 1 to 4 S, each Zr shares a face with 0 to 1 Zr, edges with 0 to 8 Zr, and corners with 7 to 18 Zr (Zr–S–Zr 67 to 148°).", "The relaxed crystal is itself among the listed phases, one built by analogy.", "The magnetic order is undecided, since the lowest states are too close to rank with confidence. DFT often gives a metal weak moments that the real one lacks, so this one's may not be real."]}, "run_times": {"relaxation_and_ground_state": ["The learned potential PET-MAD, first guess at the structure, which DFT may not use (44 atoms): 24 s on 4 vCPUs (AMD EPYC).", "r²SCAN single point, 21 runs: from 21 s (44 atoms, 60 k-points, light settings) to 7.8 min (88 atoms, 80 k-points, spin-polarised) on 16 vCPUs (AMD EPYC), summing to 65 min.", "r²SCAN relaxation (44 atoms, 90 k-points, spin-polarised, 6 steps): 4.8 min on 16 vCPUs (AMD EPYC).", "r²SCAN single point with band energies (44 atoms, 160 k-points, bands at 88 k-points, spin-polarised): 7.2 min on 16 vCPUs (Intel Xeon).", "Together these used 20 vCPU-hours."]}}